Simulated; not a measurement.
{"formula": "Zn4O3S", "space_group": "I-42m", "property": "relaxed structure and formation energy", "method": {"name": "r²SCAN", "program": "dft", "known_error": "On oxides and halides in our tests, it missed measured formation enthalpies by 0.07 eV per atom and volumes by 1% on average. Its competing phases and elements may have used any of our builds. Put on one zero, their energies agreed within 0.13 meV per atom in nine of ten, but about one magnetic run in fifty ended in another state."}, "notes": ["A learned potential took the relaxation's first steps, and DFT finished it. No distortion of lower symmetry was looked for, except any that an order of spins or orbitals brings, so the crystal may be unstable against one.", "The hull is built from a list of measured and predicted phases of these elements, in the same method. Most of those were relaxed by a learned potential and then loosely by DFT, which in a few left the potential's cell as it was.", "A label such as O1 counts that element's sites, in the structure's order.", "The formation energy is relative to hcp Zn, O₂ molecules and orthorhombic S₈.", "Our list of phases has no other structure of this formula, so none was compared.", "The gap of an oxide of Zn, Cd, In or tetravalent Sn in r²SCAN is often half the real one."], "values": {"formation_energy_eV_per_atom": -1.405, "energy_above_hull_meV_per_atom": 68, "cohesive_energy_eV_per_atom": 3.58, "band_gap_eV": 1.33, "gap_is_direct": true, "least_direct_gap_eV": 1.33, "density_g_per_cm3": 5.29, "volume_Å3_per_atom": 13.41, "magnetic_order": "none", "dimensions_of_bonding": 3, "is_polar": false, "nearest_neighbours_Å": {"Zn–O": 1.98, "Zn–S": 2.27}, "neighbours": {"Zn": "3 O (1 at 1.98 and 2 at 2.01 Å) and 1 S at 2.27 Å [ZnO₃S, with angles of 103, 105, 114 and 115°]", "O1": "4 Zn at 1.98 Å", "O2": "4 Zn at 2.01 Å", "S": "4 Zn at 2.27 Å"}, "shortest_distances_of_other_pairs_Å": {"Zn–Zn": 3.02}, "lowest_mixture_of_other_formulas": [{"formula": "ZnO", "space_group": "P6_3mc", "share_of_atoms": 0.75, "formation_energy_eV_per_atom": -1.636, "structure_is_from": "the Materials Project"}, {"formula": "ZnS", "space_group": "F-43m", "share_of_atoms": 0.25, "formation_energy_eV_per_atom": -0.982, "structure_is_from": "the Materials Project"}], "energy_above_that_mixture_meV_per_atom": 68}, "structure": {"cell": {"a": 4.782, "c": 9.38}, "sites": [["Zn", "8i", 0.2231, 0.2231, 0.1367], ["O", "2a", 0, 0, 0], ["O", "4d", 0, 0.5, 0.25], ["S", "2b", 0, 0, 0.5]], "relaxed_in": "r²SCAN", "before_relaxation": {"source": "a calculated one from the Open Quantum Materials Database", "space_group": "I-42m", "cell": {"a": 4.814, "c": 9.436}, "sites": [["Zn", "8i", 0.2239, 0.2239, 0.1364], ["O", "2a", 0, 0, 0], ["O", "4d", 0, 0.5, 0.25], ["S", "2b", 0, 0, 0.5]]}}, "notes_on_the_results": {"notes": ["Through its 3 O and 1 S, Zn shares corners with 12 Zn (Zn–O/S–Zn 99 to 116°).", "The relaxed crystal is itself among the listed phases, one from OQMD.", "No moments survive from a start with parallel spins.", "The band gap is direct, at Γ."]}, "run_times": {"relaxation_and_ground_state": ["The learned potential PET-MAD, first guess at the structure, which DFT may not use (8 atoms): 12 s on 4 vCPUs (Intel Xeon).", "r²SCAN single point, 2 runs (8 atoms): 10 s (400 k-points) and 22 s (75 k-points, spin-polarised) on 4 vCPUs.", "r²SCAN relaxation (8 atoms, 75 k-points, 5 steps): 6 s on 4 vCPUs (Intel Xeon Platinum 8488C).", "r²SCAN single point with band energies, 2 runs (8 atoms, 5×5×5 k-mesh): 6 s (bands at 3 k-points) and 20 s (bands at 61 k-points) on 4 vCPUs (AMD EPYC).", "Together these used 5.1 vCPU-minutes."]}}